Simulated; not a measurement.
{"formula": "BaCa2MgCl8", "space_group": "P2/m", "property": "refractive index and optical absorption", "method": {"name": "r²SCAN+rVV10 by independent particles, moved to HSE06's gap, without excitons, local fields, phonons or spin–orbit coupling", "program": "dft", "known_error": "In our tests on 54 crystals with direct gaps over 1.2 eV, it missed the refractive index measured below the gap by 3% on average, while Abbe numbers were about a quarter too high, and absorption near the edge was often only half the measured."}, "notes": ["The onsets rest on HSE06's gap, which is too narrow in such halides, and leave out excitons, which lower a real edge and so take back part of that error. In our tests on five, that gap lay from 1.5 eV under the measured edge of absorption to 0.3 above it.", "The remaining notes are on the crystal's structure and ground state.", "The gap of a halide in r²SCAN+rVV10 is typically 25 to 35% too narrow, by our tests."], "structure": {"cell": {"a": 6.209, "b": 8.434, "c": 6.385, "beta": 91.03}, "sites": [["Ba", "1a", 0, 0, 0], ["Ca", "2l", 0.5, 0.2659, 0.5], ["Mg", "1b", 0, 0.5, 0], ["Cl", "2m", 0.2692, 0, 0.6162], ["Cl", "2n", 0.2493, 0.5, 0.6733], ["Cl", "4o", 0.238, 0.2909, 0.155]], "relaxed_in": "r²SCAN+rVV10", "starting_structure": "a calculated one from the Alexandria database"}, "values": {"refractive_index_at_long_wavelengths": 1.68, "electronic_permittivity": 2.82, "refractive_index_at_589_nm": 1.7, "refractive_index_at_589_nm_by_polarisation": {"at 13° from a": 1.69, "at 14° from c": 1.7, "along b": 1.72}, "birefringence_at_long_wavelengths": 0.027, "birefringence_at_589_nm": 0.028, "abbe_number": 46, "onset_of_direct_absorption_at_1_per_μm_eV": 6.56, "onset_above_band_gap_eV": 0.24, "onset_of_direct_absorption_at_10_per_μm_eV": 7.23, "direct_absorption_at_589_nm_per_μm": 0, "efficiency_of_an_ideal_solar_cell_0.5_μm_thick_by_direct_absorption_percent": 0.0}, "ground_state": {"method": "r²SCAN+rVV10", "program": "dft", "energy_above_hull_meV_per_atom": 72, "magnetic_order": "none"}, "notes_on_the_results": {"notes": ["Every transition is moved up by 0.82 eV, which makes the least direct gap 6.32 eV, as in HSE06. That is also its band gap.", "The transition across r²SCAN+rVV10's least direct gap, at Γ, is weak: its Kane energy 2|p|²/m is 0.54 eV, as a mean over polarisations. The first transition at that point whose mean Kane energy is 1 eV or more lies 0.16 eV higher.", "Some polarisation reaches 1 per μm at 6.43 eV, and at 6.75 eV all of them do, a spread of 0.32 eV. The first polarisation lies at 26° from c and the last along b, 90° apart.", "Up to 13 eV, the mean ε₂, smoothed by 0.1 eV, has peaks of 3.9 at 8.3 eV and 5.1 at 9.7 eV."]}, "run_times": {"this_property": ["HSE06 single point with band energies (12 atoms, 3×3×3 k-mesh, bands at 9 k-points): 17 s on 16 vCPUs (Intel Xeon).", "r²SCAN+rVV10 single point with independent-particle optics (12 atoms, 60 k-points, 123 bands, k·p interpolation between the k-points): 42 s on 4 vCPUs (AMD EPYC).", "r²SCAN+rVV10 single point with independent-particle optics (12 atoms, 60 k-points, 1 k-point for the optics, 49 empty bands): 24 s on 4 vCPUs (AMD EPYC).", "Together these used 8.9 vCPU-minutes."]}}